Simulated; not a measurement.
{"formula": "Ca3HgCl8", "space_group": "R-3m", "property": "band gap", "method": {"name": "HSE06, without phonons or spin–orbit coupling, but for the values that name the coupling", "program": "dft", "known_error": "In our tests on 150 semiconductors to which it gave 1 to 4 eV, HSE06 missed the measured gap by 0.3 eV on average, and was up to about 1 eV too narrow in ionic ones."}, "notes": ["The change that spin–orbit coupling makes to the gap is from HSE06 made self-consistent with it.", "Coordinates of k are in the reciprocal axes of the conventional cell."], "structure": {"cell": {"a": 8.09, "c": 17.065}, "sites": [["Ca", "9d", 0.5, 0, 0.5], ["Hg", "3b", 0, 0, 0.5], ["Cl", "6c", 0, 0, 0.2482], ["Cl", "18h", 0.1642, 0.8358, 0.5832]], "relaxed_in": "r²SCAN+rVV10", "starting_structure": "a calculated one from the Alexandria database"}, "values": {"band_gap_eV": 3.65, "gap_type": "direct", "valence_top_at": "Γ", "conduction_bottom_at": "Γ", "least_direct_gap_eV": 3.65, "band_gap_with_spin_orbit_eV": 3.61, "least_direct_gap_with_spin_orbit_eV": 3.61}, "ground_state": {"method": "r²SCAN+rVV10", "program": "dft", "energy_above_hull_meV_per_atom": 40, "band_gap_eV": 2.77, "band_gap_with_spin_orbit_eV": 2.73, "magnetic_order": "none"}, "notes_on_the_results": {"notes": ["The valence bands are as high at the zone-boundary point k = (0, 0.5, 1), to within 0.01 eV.", "The remaining notes are on the crystal's structure and ground state.", "The crystal's relaxation began in space group C2/m with 12 atoms in the primitive cell, and ended within 0.03 Å of the higher symmetry of space group R-3m."]}, "run_times": {"this_property": ["HSE06 single point with band energies (12 atoms, 3×3×3 k-mesh, bands at 3 k-points): 23 s on 16 vCPUs (Intel Xeon).", "HSE06 single point (12 atoms, 16 k-points): 11 s on 16 vCPUs (Intel Xeon).", "HSE06+SOC single point (12 atoms, 16 k-points): 25 s on 16 vCPUs (AMD EPYC).", "Together these used 16 vCPU-minutes."]}}